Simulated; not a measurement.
{"formula": "MgGa2O4", "space_group": "Imma", "property": "point defect", "of": {"defect": "Ga vacancy", "site": ["Ga", "4a", 0, 0, 0]}, "method": {"name": "HSE06 supercell at one k-point, with the atoms held where r²SCAN left them after a search in PBEsol, and corrected for its size", "program": "VASP 6.6.1, with our DFT code for the band gap and the permittivities, and pydefect 0.10.1 for the correction", "known_error": "This sort of defect wasn't checked systematically, but donors' levels deeper than 0.1 eV were 0.3 eV from measured ones on average, and anion vacancies' 0.5 eV; it binds localised holes less deeply than our study in r²SCAN, by up to 2 eV in the widest gaps."}, "notes": ["The remaining notes are on the crystal's structure and ground state.", "The gap in r²SCAN is typically 20 to 30% too narrow, by our tests."], "caution": "Some of these results are doubtful; see the notes after them.", "values": {"stable_charges": null, "transition_levels": null}, "structure": {"cell": {"a": 5.814, "b": 5.898, "c": 8.241}, "sites": [["Mg", "4c", 0.25, 0.25, 0.25], ["Ga", "4a", 0, 0, 0], ["Ga", "4e", 0, 0.25, 0.6347], ["O", "8h", 0, 0.009, 0.2375], ["O", "8i", 0.2359, 0.25, 0.0003]], "relaxed_in": "r²SCAN", "starting_structure": "a calculated one from the Materials Project"}, "ground_state": {"method": "r²SCAN", "program": "our DFT code", "energy_above_hull_meV_per_atom": 6, "magnetic_order": "none"}, "notes_on_the_results": {"notes": ["Charges from +3 to −3 were calculated, in a supercell of 84 atoms whose images lie 10.1 Å apart. There, at one mean-value k-point, away from Γ, VASP relaxed 56 defect structures with PBEsol, and then, with r²SCAN, the best at each charge that the defect held. A relaxation stops, often at its first step in the second functional, once it is predicted to gain under 4 meV more in the first or 8 meV in the second, and that gain is counted. One that runs out of steps may have up to 50 meV left. The size correction (after Kumagai and Oba) uses a static permittivity of 9.1 to 10.5 by axis. Of two sites it is on the one that is lowest at a charge of −3, by 0.23 eV in PBEsol. Its other charges were started only there, and on another site its levels may differ.", "VASP then ran HSE06 on four of the defect's structures and on the perfect cell, with the atoms held. Those are the states that were stable in r²SCAN or might become so, and the hybrid hasn't tested any other charge. The valence-band top is the perfect cell's highest level, moved by r²SCAN's step from its k-point to the true top, and the gap of 4.5 eV is HSE06's by our DFT code.", "Its levels in HSE06 aren't settled, since not every run finished soundly.", "Counting from the valence-band top, the study from r²SCAN's energies, in the same gap, has (+3/−2) unsettled at 0.89 eV; (−2/−3) at 3.02 eV. That study's energy at a charge of −2 isn't plain r²SCAN's, whose self-interaction tends to spread a carrier. The trapped hole's energy is taken from its orbital, as calculated in the same structure without that carrier. Not all of that study's levels are settled.", "These further numbers aren't settled. By HSE06's own states, at +3, −2 and −3, (+3/−2) lies 1.10 eV above the valence-band top, and (−2/−3) lies 2.19 eV below the conduction-band bottom.", "The remaining notes are on the crystal's structure and ground state.", "The crystal lies 6 meV per atom above another structure of this formula, one from OQMD in space group P4_122."]}, "run_times": {"this_property": ["Our DFT code, r²SCAN single point (14 atoms, 4×4×4 k-mesh): 5 s on 4 vCPUs (Intel Xeon 6975P-C).", "Our DFT code, HSE06 single point with band energies (14 atoms, 48 k-points, bands at 1 k-point): 23 s on 16 vCPUs (AMD EPYC).", "Our DFT code, r²SCAN single point with band energies (14 atoms, 5×5×5 k-mesh, bands at 4 k-points): 8 s on 4 vCPUs (AMD EPYC).", "Our DFT code, r²SCAN DFPT Γ-point phonons, permittivity and Born charges with their ground state (14 atoms, 4×4×4 k-mesh, further k-points of its own for the field's response): 25 s on 16 vCPUs (AMD EPYC).", "pydefect, finite-size charge corrections, 72 runs: 1 to 4 s each on 4 vCPUs, summing to 2.8 min.", "Its runs, timed or not, include those on the perfect crystal, and the semilocal search for the defect's structures."]}}